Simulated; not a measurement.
{"formula": "CdIn2Se4", "space_group": "P-42m", "property": "dielectric response", "method": {"name": "r²SCAN perturbation theory for the field, and r²SCAN+rVV10 finite displacements for the vibrations, at 0 K", "program": "dft", "known_error": "In our tests against measurements, in r²SCAN, electronic permittivities of main-group and closed-shell compounds were typically 4% too high (65 crystals), and static ones under 20 were 4% off (85, mostly measured at room temperature)."}, "notes": ["In our tests on crystals that have gaps under 1.5 eV and no Pb or Bi, the electronic permittivity was up to 40% off.", "The indices and the reflectance, at normal incidence, hold well below the gap and above the vibrations, and the polarisability is by Clausius and Mossotti's relation. A single permittivity is a mean over directions, and the single index and the reflectance follow from the mean electronic permittivity. The principal indices are listed lowest first, and the birefringence is their spread.", "Tensors have x along a and y in the plane of a and b, and a Born tensor is that of the atom at its site's listed position, with a row for each direction of the field.", "The listed frequencies are harmonic, at Γ and transverse, with each degenerate set given once. Stability away from Γ wasn't calculated.", "The static permittivity is for a cell that keeps its shape, so it leaves out any part from a piezoelectric strain.", "The remaining notes are on the crystal's structure and ground state.", "The gap in r²SCAN+rVV10 is typically 20 to 30% too narrow, by our tests."], "caution": "Some of these results are doubtful; see the notes after them.", "values": {"static_permittivity": 10.3, "electronic_permittivity": 6.69, "ionic_permittivity": 3.63, "refractive_index": 2.59, "principal_refractive_indices": [2.569, 2.595, 2.595], "birefringence": 0.025, "reflectance_below_the_gap": 0.196, "electronic_polarisability_Å3_per_formula_unit": 31.3, "static_permittivity_tensor": [[10.4, 0, 0], [0, 10.4, 0], [0, 0, 10.1]], "electronic_permittivity_tensor": [[6.73, 0, 0], [0, 6.73, 0], [0, 0, 6.6]], "born_charges_e": [{"site": "Cd", "mean": 2.23, "tensor": [[2.04, 0, 0], [0, 2.04, 0], [0, 0, 2.6]]}, {"site": "In", "mean": 2.8, "tensor": [[3.1, 0, 0], [0, 2.89, 0], [0, 0, 2.42]]}, {"site": "Se", "mean": -1.96, "tensor": [[-2.01, 0.63, -0.41], [0.63, -2.01, -0.41], [-0.35, -0.35, -1.86]]}], "infrared_active_frequencies_cm-1": [50, 67, 80, 163, 177, 183, 209, 215], "permittivity_that_each_adds": [0.04, 0.48, 0.51, 0.27, 0.27, 1.35, 0.3, 0.42], "other_optical_frequencies_cm-1": [54, 143, 188, 191, 209], "highest_polar_longitudinal_frequency_cm-1": 237}, "structure": {"cell": {"a": 5.797, "c": 5.953}, "sites": [["Cd", "1a", 0, 0, 0], ["In", "2f", 0.5, 0, 0.5], ["Se", "4n", 0.2747, 0.2747, 0.2323]], "relaxed_in": "r²SCAN+rVV10", "starting_structure": "a calculated one from the Materials Project"}, "ground_state": {"method": "r²SCAN+rVV10", "program": "dft", "energy_above_hull_meV_per_atom": 0, "magnetic_order": "none"}, "notes_on_the_results": {"notes": ["The least direct gap is only 1.36 eV in r²SCAN+rVV10, whose gaps are usually too narrow, so the electronic permittivity and the figures that grow with it may be too large. In our tests r²SCAN's ε∞ was 7% above measurement in GaAs, but 29% in Cu₂O, whose band edge has d states.", "Of the 3.63 that the ions add to the mean permittivity, 1.35 comes from the vibration at 183 cm⁻¹ (kinetic energy 67% Se and 31% In), 0.51 from that at 80 cm⁻¹ (55% Se and 45% In) and 0.48 from that at 67 cm⁻¹ (50% Cd and 46% Se). The polar vibrations' mean frequency, weighted by what each adds and taken over inverse squares, is 117 cm⁻¹. That leaves out those under 67 cm⁻¹, which together add only 0.04.", "The lowest optical vibration's kinetic energy is 39% Cd, 33% Se and 28% In, and the highest one's 61% In and 39% Se."]}, "run_times": {"this_property": ["r²SCAN+rVV10 finite-difference Γ-point phonons with their ground state (7 atoms, 108 k-points): 41 s on 16 vCPUs (Intel Xeon).", "r²SCAN DFPT permittivity and Born charges with their ground state (7 atoms, 108 k-points, further k-points of its own for the field's response): 23 s on 16 vCPUs (AMD EPYC).", "Together these used 17 vCPU-minutes."]}}